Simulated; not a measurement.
{"formula": "CuAuAl2S4", "space_group": "I-42m", "property": "band gap under pressure", "method": {"name": "r²SCAN, from cells of slightly less and more volume with the shape and atoms relaxed, at 0 K", "program": "dft", "known_error": "In our tests of r²SCAN on nine mostly stiff crystals without moments, the gap's dE/d ln V was on average 1.0 eV from the measured one and its dE/dP 7 meV per GPa, though a soft crystal's error per GPa can be many times that."}, "notes": ["The slopes leave out spin–orbit coupling, which can change them.", "The remaining notes are on the crystal's structure and ground state.", "r²SCAN puts Cu's and Ag's filled d levels too high, so such a compound's gap is typically 0.6 to 1.1 eV too narrow, and can close."], "caution": "Some of these results are doubtful; see the notes after them.", "values": {"gap_slope_with_pressure_meV_per_GPa": 52.5, "gap_slope_with_log_volume_eV": -4.51, "least_direct_gap_slope_with_log_volume_eV": -4.51, "hydrostatic_bulk_modulus_GPa": 86.0}, "structure": {"cell": {"a": 5.324, "c": 11.023}, "sites": [["Cu", "2a", 0, 0, 0], ["Au", "2b", 0, 0, 0.5], ["Al", "4d", 0, 0.5, 0.25], ["S", "8i", 0.234, 0.234, 0.1338]], "relaxed_in": "r²SCAN", "starting_structure": "a calculated one from the Alexandria database"}, "ground_state": {"method": "r²SCAN", "program": "dft", "energy_above_hull_meV_per_atom": 99, "band_gap_eV": 1.4, "band_gap_with_spin_orbit_eV": 1.33, "magnetic_order": "none"}, "notes_on_the_results": {"notes": ["With 2% less and more volume (steps of 0.02 in ln V), and the shape and atoms relaxed, the pressure changes by +1.80 and −1.64 GPa, which is a bulk modulus of 86.0 GPa. Each 1% of volume changes a by 0.29% and c by 0.42%.", "The r²SCAN gap changes by +91 meV when squeezed and by −89 meV when stretched, so dE/d ln V is −4.51 eV and dE/dP is 52.5 meV per GPa.", "The gap stays direct, so the least direct gap has nearly the same slope.", "Its elastic constants didn't settle whether the structure is mechanically stable, and these results are for it with its symmetry kept."]}, "run_times": {"this_property": ["r²SCAN relaxation in a fixed cell, 5 runs (8 atoms, 245 k-points): from 11 s (1 step) to 16 s (3 steps) on 4 vCPUs, summing to 68 s.", "r²SCAN single point with band energies, 3 runs (8 atoms, 75 k-points, bands at 40 k-points): 11 to 12 s each on 4 vCPUs (Intel Xeon), summing to 35 s.", "Together these used 6.9 vCPU-minutes."]}}